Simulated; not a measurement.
{"formula": "Lu3Ru2Cu", "space_group": "P4/mmm", "property": "orbital make-up of the electronic states", "method": {"name": "r²SCAN, with Löwdin's projections of the states", "program": "our DFT code", "known_error": "In our tests on 61 crystals, our DFT code and VASP agreed within 0.05 eV on a centre and 1 point on a share nine times in ten, but another choice of orbitals often changes a share by 10 to 60% of itself, and typically moves a centre by 0.1 eV, or by 0.3 for an early metal's d and 0.7 for a metal's p."}, "notes": ["Our DFT code projects the states on free atoms' orbitals, made orthogonal by Löwdin's method, and our own script averages over energy, so counts and shares are approximate.", "A shell's centre is the mean energy of the middle 80% of its filled states, over all its element's atoms, and its marks are the means around their 10% and 90% points. Its count includes its share of the bonds, so a formally empty shell has one too.", "Energies are from the Fermi level, and states are counted down to −12 eV, or −17 for Lu 5d. A shell may have gaps between its marks, so its centre is a mean and needn't be a level. Weight in a distant band can pull a mark far out, and the centre too.", "Densities of states are of both spins, and are converged to about 5%, except beside narrow peaks and in dips. Those at the Fermi level are averaged over about 0.1 eV, so beside a steep edge they take in its tail.", "The rest of the states lies in shells that aren't named, such as most elements' outer s, or in no orbital, as between the atoms. Most metals' empty p shells aren't projected on, so their neighbours' counts and shares take in part of that weight.", "The d shell of Lu is wide enough to take in part of the neighbours' states, so its weight in the filled states and at the Fermi level can be too high.", "r²SCAN puts Lu's filled 4f levels too high, so their centre is too shallow.", "These states are calculated without spin–orbit coupling, which would split Lu 4f."], "structure": {"cell": {"a": 3.345, "c": 9.935}, "sites": [["Lu", "1a", 0, 0, 0], ["Lu", "2g", 0, 0, 0.3256], ["Ru", "2h", 0.5, 0.5, 0.1712], ["Cu", "1d", 0.5, 0.5, 0.5]], "relaxed_in": "r²SCAN", "starting_structure": "a calculated one from the Open Quantum Materials Database"}, "values": {"filled_shells": {"Lu 5d": {"electrons_per_atom": 2.2, "centre_eV": -2.19, "lower_mark_eV": -4.0, "upper_mark_eV": -0.6}, "Lu 4f": {"electrons_per_atom": 14.0, "centre_eV": -4.17, "lower_mark_eV": -4.3, "upper_mark_eV": -3.9}, "Ru 4d": {"electrons_per_atom": 7.5, "centre_eV": -1.78, "lower_mark_eV": -3.2, "upper_mark_eV": -0.8}, "Cu 3d": {"electrons_per_atom": 9.7, "centre_eV": -3.36, "lower_mark_eV": -3.9, "upper_mark_eV": -2.7}}, "states_at_the_fermi_level_per_eV_per_atom": 0.53, "mean_states_per_eV_per_atom_in_ranges_from_the_fermi_level": {"−1.5 to 0 eV": 1.04, "−0.3 to 0 eV": 0.46, "0 to 0.3 eV": 0.58, "0 to 1.5 eV": 0.47}, "shares_at_the_fermi_level_percent": {"Lu 5d": 47, "Ru 4d": 27, "Cu 3d": 4, "the rest": 22}, "states_at_the_fermi_level_per_eV_per_atom_of_its_element": {"Lu 5d": 0.49, "Lu 4f": 0.005, "Ru 4d": 0.43, "Cu 3d": 0.11}}, "ground_state": {"method": "r²SCAN", "program": "our DFT code", "energy_above_hull_meV_per_atom": 8, "magnetic_order": "none"}, "notes_on_the_results": {"notes": ["Within 1.5 eV of the Fermi level the density of states, per eV and atom and averaged over about 0.1 eV, is highest (1.75) at −1.25 eV. Within 1.5 eV of the Fermi level it is lowest (0.34) at +1.00 eV."]}, "run_times": {"this_property": ["Our DFT code, r²SCAN single point with density of states (6 atoms, 484 k-points, 2,800-point k-mesh for the density of states): 91 s on 4 vCPUs (Intel Xeon)."]}}